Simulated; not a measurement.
{"step": "CH3I* → CH3* + I*", "face": "Mo(321)", "about": "Part of a network of reactions for the thermal atomic layer deposition of Mo on itself. The slab was cut from the crystal at rev-vdW-DF2's lattice (a = 3.149 Å), and is 8.2 Å thick, with its lowest 45% of atoms held. It has narrow (110) terraces, between close-packed steps. In rev-vdW-DF2's tests of this slab with Cl, CO and an adatom, a finer k-mesh than the energies' moved an energy of adsorption by up to 0.02 eV (0.9%), a wider cell (where the site was the same) by 0.010 eV (0.5%), and more held layers by 0.007 eV (0.4%), where the percentages are of those energies' mean size.", "method": "Plane-wave PAW DFT in our DFT code. rev-vdW-DF2 made the structures and vibrations, from starts that learned potentials proposed, and r²SCAN+rVV10, optB88-vdW and RPBE are single points on those structures. optB88-vdW is close kin to rev-vdW-DF2, so their agreement shows little, and RPBE has no dispersion, so it binds large fragments too weakly. A star marks what is adsorbed. Each fragment is alone in its cell on a clean face, where a film that grows is crowded and rough. Energies are electronic, with no zero-point energy unless they say so. The slab is Mo66, with its lowest 30 atoms held, in a cell of 1.11 nm² by 25 Å, with a dipole correction. Its k-mesh is 2×2 shifted for structures and 3×3 for energies, which are extrapolated from a Gaussian smearing of 0.2 eV. Each energy had a search for lower electronic states. rev-vdW-DF2's also tested for a magnet, and the other methods have spin only where it found one. Wavenumbers are with the slab held still, so by the reduced mass the stretch of a bond to one of its atoms is too low, by up to about half where that atom is much the lighter. Reactants and products are each at their lowest found, and apart, from runs that aren't among those timed here. Free molecules and solids were relaxed in rev-vdW-DF2 too, in cells and meshes of their own, and each method has one cutoff for them and the slab. Atoms count as bonded within 1.22 times the sum of their covalent radii plus 0.1 Å, and hollows of different stacking aren't told apart.", "search": "The learned potential PET-MAD began 18 scans and 40 guesses with the bonds half made, and refined the lowest, which it also tried at 24 other places. Another learned potential climbed from 32 copies of the lowest tops. DFT tried 3 of the lowest paths, and a lower one may exist. Moves between sites and conformers are taken to be faster than the step. One calculator jumped between all these structures, which is the likely cause of any warning on its trajectory's energy.", "known_errors": ["Against 15 barriers of small molecules on Ru, Rh, Ir and NiAl, derived from measurements (three are those of functionals that match molecular beams, one of them RPBE), the mean absolute error was 0.41 eV (46% of the mean size) in rev-vdW-DF2, 0.50 (55%) in r²SCAN+rVV10, 0.35 (39%) in optB88-vdW and 0.16 (18%) in RPBE. On average rev-vdW-DF2 put the 7 from the gas 0.56 eV (77%) too low, the 5 splittings on the surface 0.29 eV (31%) too low and the 3 recombinations 0.28 eV (22%) too high. In rev-vdW-DF2, 29 differences between them of over 0.2 eV (0.87 on average) were 58% off, and 86% had the right sign. So rev-vdW-DF2 missed our pass mark (0.2 eV and 25%, with differences under 50% off and 85% right in sign). RPBE met it. Trends between faces are barely tested. No measured case had a halogen, a precursor or a large ligand, or was on Mo or a silicide.", "A random 162 steps were searched again on PET-MAD alone, about three times as hard and from another seed. In rev-vdW-DF2 its top was over 0.1 eV lower (about 14% of a typical barrier) in 24, and that much higher in 11. Only 10 of the lower ones were converged saddles that lead to the products, and those were at most 0.5 eV lower.", "As a test of the program alone, VASP made r²SCAN+rVV10 single points on the same structures for 1099 steps of smaller fragments without spin. Its barriers differed from our DFT code's by a mean 0.004 eV (0.6% of their mean size), and by at most 0.03."], "outcome": "The top is a saddle that was converged on DFT's forces, with a negative curvature along its mode. DFT relaxations from its two sides gave the structures before and after it. Those could stop at 0.05 eV/Å, so either may be a shelf and no true minimum.", "top_above_the_reactants_eV": {"rev-vdW-DF2": 0.09, "r²SCAN+rVV10": 0.1, "optB88-vdW": 0.08, "RPBE": 0.25, "range": "0.17 eV, 131% of their mean size (0.02 eV without RPBE)"}, "top_above_the_free_molecule_eV": {"rev-vdW-DF2": -1.21, "r²SCAN+rVV10": -1.36, "optB88-vdW": -1.23, "RPBE": -0.42, "range": "0.94 eV, 89% of their mean size (0.15 eV without RPBE)", "signs": "agree"}, "reaction_energy_eV": {"rev-vdW-DF2": -2.38, "r²SCAN+rVV10": -2.67, "optB88-vdW": -2.34, "RPBE": -2.23, "range": "0.44 eV, 18% of their mean size (0.33 eV without RPBE)", "signs": "agree"}, "rates": {"about": "By transition-state theory, at kT/h over the highest in free energy of the top and the two sides, with no tunnelling, diffusion or count of equivalent paths. Where two fragments meet, a constant is per site, and is to be multiplied by both coverages. The adsorbate's atoms vibrate harmonically on a rigid slab, with imaginary modes and those under 50 cm⁻¹ raised to that, which understates the entropy of what is loosely bound.", "°C": [200, 300, 400], "forward": {"rev-vdW-DF2_zero_point_change_to_the_top_eV": -0.05, "rev-vdW-DF2_prefactor_over_the_top_at_300_°C_per_s": "2.4e+12", "log10_rate_constant_per_s": {"rev-vdW-DF2": [11.8, 11.9, 12.0], "r²SCAN+rVV10": [11.8, 11.9, 12.0], "optB88-vdW": [12.0, 12.1, 12.1], "RPBE": [10.1, 10.6, 10.9], "range": [1.9, 1.5, 1.2], "range_without_RPBE": [0.2, 0.2, 0.1]}}, "backward": {"rev-vdW-DF2_zero_point_change_to_the_top_eV": 0.01, "rev-vdW-DF2_prefactor_over_the_top_at_300_°C_per_s": "1.2e+13", "log10_rate_constant_per_s": {"rev-vdW-DF2": [-13.4, -8.8, -5.5], "r²SCAN+rVV10": [-16.6, -11.4, -7.7], "optB88-vdW": [-12.8, -8.3, -5.1], "RPBE": [-13.5, -8.8, -5.6], "range": [3.8, 3.1, 2.6], "range_without_RPBE": [3.8, 3.1, 2.6]}}, "from_the_gas": {"about": "Of an ideal gas that is trapped at every collision, and then either leaves or takes this step, on 15 sites a nm².", "collisions_per_site_and_s_at_10_Pa": [6800.0, 6200.0, 5700.0], "log10_chance_per_collision": {"rev-vdW-DF2": [0.0, 0.0, 0.0], "r²SCAN+rVV10": [0.0, 0.0, 0.0], "optB88-vdW": [0.0, 0.0, 0.0], "RPBE": [0.0, -0.1, -0.1], "range": [0.0, 0.1, 0.1], "range_without_RPBE": [0.0, 0.0, 0.0]}}}, "in_rev-vdW-DF2": {"apart": {"CH3I*": "I to 2 Mo", "CH3*": "C to 2 Mo", "I*": "I to 3 Mo"}, "along_the_path": {"before": {"eV_against_the_top_on_the_structures_mesh": -0.1, "parting_C1–I5_Å": 2.25, "bonded": "I to 2 Mo"}, "top": {"eV_against_the_top_on_the_structures_mesh": 0.0, "parting_C1–I5_Å": 2.46, "bonded": "I to 2 Mo"}, "after": {"eV_against_the_top_on_the_structures_mesh": -2.2, "parting_C1–I5_Å": 4.42, "bonded": "C to 3 Mo; I to 2 Mo"}}, "at_the_top": {"bonds_to_the_slab_Å": {"I5–Mo(s)": [2.8, 2.82]}, "own_bonds_Å": {"C1–H2": 1.09, "C1–H3": 1.1, "C1–H4": 1.1, "C1–I5": 2.46}, "bader_charge_e": -0.24, "bader_charges_e": {"C1": -0.17, "H2": 0.03, "H3": 0.03, "H4": 0.05, "I5": -0.18}, "work_function_eV": {"clean": 4.45, "with_it": 4.11}, "d_band_centre_of_the_bonded_atoms_when_clean_eV": -0.15, "largest_move_of_a_slab_atom_Å": 0.09, "wavenumbers_cm-1": "210i 42 58 81 112 169 179 676 784 937 1311 1343 2902 3072 3098", "structure_Å": "C1 0.00 0.00 2.15; H2 -0.67 0.70 1.64; H3 0.66 -0.61 1.51; H4 0.42 0.33 3.10; I5 -1.68 -1.78 2.37; Mo(s) -1.16 -3.25 0.05; Mo(s) -3.22 -1.32 0.05"}}, "notes": ["No barrier was sought between the gas and its adsorbed state."], "run_times": ["a search for a fragment's poses with the learned potential PET-MAD (71 atoms): 127 s on 16 vCPUs (AMD EPYC).", "a search for a step's saddles with the learned potential PET-MAD (71 atoms): 424 s on 16 vCPUs (AMD EPYC).", "rev-vdW-DF2 search for a saddle and its ends in our DFT code, with the learned potential PET-MAD choosing the steps (71 atoms): 979 s on 16 vCPUs (AMD EPYC).", "rev-vdW-DF2 relaxation of a slab in our DFT code (66 atoms): 29 s on 16 vCPUs (AMD EPYC).", "rev-vdW-DF2 single point on a slab in our DFT code, with a search for lower electronic states, 3 runs (66 to 71 atoms): 16 to 644 s each on 16 vCPUs (AMD EPYC).", "r²SCAN+rVV10 single point on a slab in our DFT code, with a search for lower electronic states, 2 runs (66 to 71 atoms): 117 to 235 s each on 16 vCPUs (AMD EPYC).", "optB88-vdW single point on a slab in our DFT code, with a search for lower electronic states, 2 runs (66 to 71 atoms): 36 to 62 s each on 16 vCPUs (AMD EPYC).", "RPBE single point on a slab in our DFT code, with a search for lower electronic states, 2 runs (66 to 71 atoms): 34 to 49 s each on 16 vCPUs (AMD EPYC).", "searches for saddles and their ends with a learned potential, and not DFT (71 atoms): 8 s on one shared H100.", "rev-vdW-DF2 force constants of an adsorbate by finite differences in our DFT code (71 atoms): 1,290 s on 16 vCPUs (Intel Xeon)."]}